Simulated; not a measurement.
{"formula": "Cu2MnTi3S8", "space_group": "R-3m", "property": "magnetic ground state among collinear orders", "method": {"name": "r²SCAN", "program": "dft", "known_error": "On metals of V to Ni other than oxides and halides in our tests, it told rightly whether a magnet has a net moment or is an antiferromagnet in 82 of 96, made strong magnets' net moments 14% too large on average, and gave moments to 13 of 22 that have no magnetic order. Its competing phases and elements may have used any of our builds. Put on one zero, their energies agreed within 0.13 meV per atom in nine of ten, but about one magnetic run in fifty ended in another state."}, "notes": ["The moments are spins alone, and a site's is that within a sphere whose radius is about 0.4 of its atom's shortest bond.", "The polarisation is averaged over about 0.1 eV.", "Moments that are too large can reverse the polarisation's sign, as they do in iron.", "In our tests r²SCAN made most magnetic metals' net moments too large, a few by over half. A weak moment can be several times too large, and even a large one may not be real.", "Without a U, r²SCAN can turn an insulating sulfide or selenide with moments into a metal, as r²SCAN did GaV₄S₈ in our tests, though most such metals had no gap in HSE06 either."], "caution": "Some of these results are doubtful; see the notes after them.", "structure": {"cell": {"a": 7.029, "c": 17.559}, "sites": [["Cu", "6c", 0, 0, 0.3758], ["Mn", "3a", 0, 0, 0], ["Ti", "9d", 0.5, 0, 0.5], ["S", "6c", 0, 0, 0.2462], ["S", "18h", 0.1599, 0.8401, 0.087]], "relaxed_in": "r²SCAN", "starting_structure": "a calculated one from the Materials Project"}, "values": {"magnetic_order": "ferromagnetic", "kind_of_order_is_decided_in_this_method": true, "net_moment_μB_per_formula_unit": 4.87, "magnetisation_T": 0.23, "site_moments_μB": {"Cu": -0.04, "Mn": 3.92, "Ti": 0.22}, "spin_polarisation_at_fermi_level_percent": 65, "list_of_orders": [{"order": "parallel spins", "energy_meV_per_magnetic_atom": 0}, {"order": "spins opposed in 1/3 of the Mn–Mn pairs at 7.03 Å and 1/6 at 7.12 Å", "energy_meV_per_magnetic_atom": 20}, {"order": "spins opposed in 2/3 of the Mn–Mn pairs at 7.03 Å and 1/3 at 7.12 Å", "energy_meV_per_magnetic_atom": 49}, {"order": "spins opposed in 2/3 of the Mn–Mn pairs at 7.03 Å and 2/3 at 7.12 Å", "energy_meV_per_magnetic_atom": 59}]}, "ground_state": {"method": "r²SCAN", "program": "dft", "energy_above_hull_meV_per_atom": 0}, "notes_on_the_results": {"notes": ["By their coarse meshes of k-points, the list's energies can be several meV off.", "This is the lowest state found from seven collinear starts. The list's distances and energies, per Mn, are from rougher runs with fewer k-points, on the structure relaxed from parallel spins. With the two compared states relaxed and with the full k-points, the best other state of short period (spins opposed in 2/3 of the pairs at 7.03 Å and 1/3 at 7.12 Å) lies 45 meV per Mn higher. An order that turns over less often, as with two layers up and two down, or unevenly, as with one spin in four, lies closer to parallel spins, at +21 meV per Mn with the full k-points, but isn't counted as the best other state. The list leaves out further states, from +73 up."]}}